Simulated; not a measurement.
{"material": "amorphous Al₅₂Ti₂₆Zr₁₃Bi₉ oxide", "family": "optical oxide films and glasses", "design": {"base": "Al", "second": "Ti", "second_percent": 26, "third": "Zr", "third_percent": 13, "fourth": "Bi", "fourth_percent": 9}, "nominal_atomic_percent": {"Al": 19.29, "Bi": 3.34, "O": 62.89, "Ti": 9.65, "Zr": 4.82}, "method": "One cell of this glass, which learned potentials quenched from the melt and DFT then relaxed. One cell's values scatter about the glass's. Springs kept the hot anions from pairing. So fast a quench leaves more disorder than a real glass has, and the composition may really crystallise or unmix. VASP then calculated the cells in r²SCAN+rVV10 at one k-point, without spin. A learned potential proposes how the ions follow a strain or a field, and directions in which it slides are pinned. That can leave one cell's modulus a fifth too high. The moduli are Voigt's averages, an upper bound. Neighbours are counted within 1.32 times the cation's usual distance to its three nearest anions, and their means are over the cations. The mean bond length averages each kind of bond's median. The formation energy is from the elements' crystals and molecules, with no correction. The electrons' responses are plain r²SCAN's. The spectrum is of independent electrons on a finer mesh, with the empty bands raised by HSE06's shift. Tauc's line is fitted where α is 30,000 to 200,000 per cm, and no gap is given where it ends well below the cells' lowest transitions. The index is at 633 nm, from ε∞ in a finite field, with that spectrum's dispersion.", "check_against_measurements": {"summary": "Against measurements on dense films and bulk glasses of oxides and oxynitrides, this method's mean error, and its root-mean-square error in a change, were: density 1% low and 5% (45 cases); Young's modulus 18% low and 21% (29 cases); index 1% high and 3% (34 cases); dielectric constant κ 3% low and 37% (76 cases); Tauc gap 13% low and 23% (31 cases, and 1 with no value). Over amorphous materials of all sorts, they were 1% high and 2% for 50 bond lengths, and 1% high and 13% for 53 coordination numbers. No formation energy or thermal conductivity was compared.", "properties": {"density": {"bar": "met", "least_change_taken_as_resolved": "12%"}, "Young's modulus": {"bar": "missed, with an error in a change of 21% (23% among films), against a bar of 11% and 64% for predicting no change", "least_change_taken_as_resolved": "26%"}, "refractive index": {"bar": "missed, with an error in a change of 4.1% among films, against a bar of 3.5% and 19% for predicting no change", "least_change_taken_as_resolved": "7%"}, "dielectric constant κ": {"bar": "missed, with an error in a change of 37% (45% among films), against a bar of 15% and 90% for predicting no change", "least_change_taken_as_resolved": "57%"}, "Tauc gap": {"bar": "missed, with an error in a change of 23%, against a bar of 9% and 39% for predicting no change", "least_change_taken_as_resolved": "26%"}, "mean bond length": {"bar": "missed, with an error in a change of 2.7% among films, against a bar of 2% and 22% for predicting no change", "least_change_taken_as_resolved": "4%"}, "mean coordination number": {"bar": "missed, with an error in a change of 13% (15% among films), against a bar of 10% and 69% for predicting no change", "least_change_taken_as_resolved": "17%"}}}, "atoms_in_the_cell": {"Al": 19, "Bi": 3, "O": 63, "Ti": 10, "Zr": 5}, "density_g_per_cm3": 4.221, "youngs_modulus_gpa": 102.593, "mean_coordination": 4.973, "mean_bond_length_angstrom": 1.933, "formation_energy_ev_per_atom": -3.149, "static_dielectric_constant": 16.027, "refractive_index": 2.003, "tauc_gap_ev": 4.248, "bulk_modulus_gpa": 72.59, "shear_modulus_gpa": 40.568, "electronic_dielectric_constant": 3.863, "hse06_gap_between_levels_at_gamma_ev": 4.307, "failures": [], "structure_from_the_learned_potential": {"cubic_cell_side_angstrom": 10.701, "positions_angstrom": {"Al": [[3.666, 3.238, 4.042], [4.764, 10.497, 3.432], [1.92, 6.649, 6.435], [3.013, 0.763, 5.627], [6.639, 0.936, 8.132], [4.182, 8.181, 4.898], [5.726, 7.222, 6.823], [9.226, 6.104, 4.626], [8.664, 8.565, 6.014], [6.998, 6.118, 0.436], [0.179, 8.414, 8.148], [8.804, 2.009, 9.827], [3.09, 9.11, 7.661], [9.283, 7.367, 10.55], [2.871, 5.71, 3.676], [2.233, 4.39, 0.966], [8.451, 3.328, 6.472], [0.452, 6.496, 1.881], [7.855, 8.636, 8.585]], "Bi": [[0.432, 0.92, 7.612], [10.353, 4.849, 8.629], [0.237, 10.07, 0.352]], "O": [[0.564, 4.864, 1.081], [1.41, 1.579, 5.23], [8.176, 9.508, 4.61], [5.188, 6.479, 0.149], [1.552, 8.288, 7.048], [5.825, 9.398, 0.309], [2.813, 5.773, 10.684], [10.285, 7.008, 9.035], [7.94, 2.165, 8.279], [3.4, 0.608, 10.235], [4.238, 4.181, 8.931], [2.951, 6.261, 7.807], [4.113, 2.156, 5.526], [10.154, 2.806, 6.904], [1.748, 2.532, 7.987], [2.88, 0.146, 7.292], [2.481, 4.373, 4.856], [8.841, 5.838, 0.655], [7.614, 6.687, 4.117], [8.152, 2.506, 2.385], [0.718, 5.351, 6.626], [5.351, 3.904, 4.121], [7.063, 7.475, 1.713], [5.436, 8.824, 3.663], [6.965, 4.802, 2.106], [0.191, 3.133, 3.353], [6.108, 0.632, 6.512], [9.365, 9.166, 7.585], [1.034, 9.541, 9.201], [2.083, 6.617, 2.406], [5.408, 2.065, 8.667], [4.517, 6.291, 2.927], [3.086, 1.716, 3.292], [10.262, 0.404, 3.346], [9.814, 7.351, 5.638], [10.107, 5.866, 3.132], [3.819, 8.614, 9.177], [1.475, 1.177, 1.53], [3.529, 10.045, 4.652], [6.611, 3.534, 6.437], [8.416, 4.667, 7.842], [3.153, 8.496, 1.064], [4.19, 10.684, 1.796], [4.413, 8.445, 6.65], [3.075, 4.214, 2.503], [5.678, 6.031, 8.109], [5.075, 2.515, 1.387], [8.93, 9.241, 10.384], [9.366, 3.347, 0.041], [2.746, 7.04, 4.911], [5.349, 6.605, 5.232], [7.235, 8.069, 6.986], [10.614, 7.838, 0.955], [7.052, 10.169, 8.931], [9.243, 4.425, 5.189], [6.762, 4.264, 10.39], [7.449, 1.363, 0.133], [10.202, 1.009, 9.587], [2.701, 2.964, 0.086], [7.726, 10.036, 2.137], [8.113, 1.921, 5.262], [7.653, 7.263, 9.717], [6.069, 0.944, 3.808]], "Ti": [[7.205, 8.404, 3.162], [6.01, 5.535, 3.727], [4.032, 5.979, 9.133], [7.382, 10.204, 0.279], [6.702, 3.063, 1.197], [6.031, 1.999, 5.421], [0.976, 1.492, 3.276], [4.081, 9.617, 10.672], [3.349, 1.564, 1.386], [3.738, 6.833, 1.249]], "Zr": [[6.34, 4.03, 8.415], [0.551, 3.681, 5.409], [3.392, 2.271, 9.011], [9.414, 4.195, 1.839], [8.283, 0.752, 3.661]]}}, "structure_relaxed_by_dft": {"cubic_cell_side_angstrom": 10.664, "positions_angstrom": {"Al": [[3.714, 3.18, 3.969], [4.541, 0.004, 3.431], [1.824, 6.755, 6.391], [3.006, 0.838, 5.682], [6.641, 0.93, 8.15], [4.115, 8.315, 4.915], [5.661, 7.173, 6.711], [9.238, 6.089, 4.627], [8.641, 8.497, 5.974], [6.968, 6.18, 0.373], [0.161, 8.449, 8.151], [8.8, 1.983, 9.832], [3.088, 9.141, 7.707], [9.323, 7.387, 10.532], [2.942, 5.834, 3.773], [2.181, 4.337, 0.909], [8.43, 3.334, 6.429], [0.452, 6.376, 1.809], [7.774, 8.575, 8.481]], "Bi": [[0.418, 0.965, 7.637], [10.361, 4.826, 8.562], [0.325, 10.06, 0.446]], "O": [[0.474, 4.745, 0.99], [1.419, 1.607, 5.224], [8.071, 9.428, 4.609], [5.14, 6.497, 0.007], [1.535, 8.376, 7.047], [5.784, 9.285, 0.317], [2.788, 5.714, 10.57], [10.264, 7.004, 8.993], [7.968, 2.123, 8.277], [3.393, 0.643, 10.185], [4.204, 4.159, 8.764], [2.933, 6.295, 7.672], [4.116, 2.224, 5.595], [10.116, 2.849, 6.906], [1.769, 2.634, 7.777], [2.913, 0.243, 7.368], [2.526, 4.377, 4.676], [8.792, 5.947, 0.758], [7.612, 6.653, 4.198], [8.198, 2.354, 2.405], [0.73, 5.361, 6.575], [5.356, 3.922, 4.076], [6.701, 7.211, 1.92], [5.284, 8.939, 3.637], [7.167, 4.61, 2.249], [0.176, 3.091, 3.385], [6.07, 0.621, 6.544], [9.292, 9.135, 7.558], [0.996, 9.6, 9.175], [2.109, 6.196, 2.295], [5.455, 2.079, 8.723], [4.452, 6.045, 2.8], [3.286, 1.518, 3.393], [10.233, 0.358, 3.321], [9.872, 7.353, 5.608], [10.137, 5.834, 3.149], [3.718, 8.611, 9.236], [1.52, 1.225, 1.581], [3.431, 10.045, 4.748], [6.609, 3.529, 6.425], [8.394, 4.68, 7.809], [3.127, 8.43, 1.178], [4.165, 0.052, 1.731], [4.395, 8.454, 6.674], [3.081, 3.614, 2.247], [5.664, 6.016, 8.021], [5.218, 2.464, 1.263], [8.996, 9.254, 10.456], [8.985, 3.368, 0.165], [2.645, 7.182, 4.856], [5.237, 6.688, 5.075], [7.204, 7.969, 6.909], [0.069, 7.795, 0.924], [7.03, 10.094, 8.913], [9.237, 4.401, 5.147], [6.668, 4.407, 10.386], [7.471, 1.251, 0.136], [10.32, 1.185, 9.666], [2.62, 2.957, 10.568], [7.636, 9.867, 2.163], [8.107, 1.884, 5.276], [7.635, 7.345, 9.743], [6.027, 0.958, 3.836]], "Ti": [[7.012, 8.389, 3.216], [6.078, 5.516, 3.596], [3.984, 5.941, 9.017], [7.351, 10.081, 0.283], [6.838, 3.021, 1.104], [6.022, 1.988, 5.443], [0.978, 1.44, 3.296], [4.037, 9.631, 0.077], [3.369, 1.759, 1.348], [3.751, 6.768, 1.164]], "Zr": [[6.331, 4.04, 8.402], [0.609, 3.657, 5.406], [3.392, 2.217, 8.857], [9.352, 4.148, 1.977], [8.217, 0.717, 3.66]]}}, "run_times": ["melt and quench on the learned potential PET-MAD-S 1.6, 6 runs (97 to 102 atoms): 3,763 to 6,935 s each on 4 vCPUs (AMD EPYC, Intel Xeon).", "r²SCAN+rVV10 relaxation in VASP, 6 runs (97 to 102 atoms): 275 to 1,295 s each on 16 vCPUs (AMD EPYC, Intel Xeon).", "r²SCAN response to a field in VASP, 4 runs (100 to 102 atoms): 735 to 1,554 s each on 16 vCPUs (AMD EPYC, Intel Xeon).", "r²SCAN+rVV10 force constants in VASP, 4 runs (100 to 102 atoms): 442 to 981 s each on 16 vCPUs (AMD EPYC, Intel Xeon).", "r²SCAN+rVV10 elastic constants in VASP, 6 runs (97 to 102 atoms): 820 to 1,213 s each on 16 vCPUs (AMD EPYC, Intel Xeon).", "HSE06 levels in VASP, 4 runs (100 to 102 atoms): 137 to 221 s each on 16 vCPUs (AMD EPYC, Intel Xeon).", "r²SCAN optical spectrum in VASP, 4 runs (100 to 102 atoms): 489 to 627 s each on 16 vCPUs (AMD EPYC, Intel Xeon).", "r²SCAN response to a field in VASP (again, by damped steps, as the Born charges had missed their sum rule) (102 atoms): 1,327 s on 16 vCPUs (Intel Xeon)."]}